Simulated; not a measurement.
{"material": "amorphous Sc₀.₇B₀.₃O₁.₅ on 4H-SiC", "family": "amorphous insulators on GaN and silicon carbide", "design": {"channel": "4H-SiC", "host": "Sc", "guest": "B", "share": 0.3, "nitrogen": 0}, "what": "one periodic stack of amorphous Sc₀.₇B₀.₃O₁.₅ and 4H-SiC(0001), with two interfaces", "formula": "Sc28B12C120H24O72Si120", "method": "Quenched from the melt with the learned potential PET-MAD, and partly relaxed in r²SCAN with the channel's inner planes held. The barriers use this stack's line-up, HSE06 edges for the channel, and dielectric-dependent PBE0 edges for the vibrating glass. The channel is two mirrored halves, whose backs are capped with hydrogen and face each other across a gap.", "check_against_measurements": {"summary": "Barriers for holes were compared with 18 photoemission values from three groups, mostly of simple oxides on GaN. A change of insulator within one group's values was 0.63 eV off, against 1.03 eV for predicting no change, but among the metal oxides alone it was hardly better than predicting no change. Barriers for electrons failed the same check (1.6 eV off, no better than no change), and oxynitrides, the interface's own dipole and the other properties are unchecked.", "properties": {"barrier for holes": {"bar": "missed, with an error in a change of 0.63 eV, where 0.5 was allowed and predicting no change gives 1.03", "least_change_taken_as_resolved": "0.65 eV"}}, "failed": {"barrier for electrons": "an error in a change of 1.63 eV, against a bar of 0.50 and 1.60 for predicting no change"}}, "known_limit": "Against 12 measured cases on GaN and SiC, ten of this method's conduction edges were within about 0.8 eV, as often high as low. MgO's was about 3 eV too low, and that of an oxide of Al and Ti 1.5 eV too high. So a change in the barrier for electrons between insulators was no better than predicting none.", "caveats": ["By our own rule, a cell is partly crystallised if its cations' strongest Bragg peak is over half a perfect crystal's. Glassy ones have 0.15 to 0.4 of it, and some lie between.", "The hybrid's gaps of these glasses can miss those of real films by about 2 eV either way. Silica's is 9.9 eV against a measured 8.9 (Afanas'ev and Stesmans, 2000), and MgO's barriers on GaN are 2.3 eV for holes and 0.1 for electrons, against a measured 1.2 and 2.8 (Supardan and colleagues, 2019)."], "quench_ps": 13.8, "partly_crystallised": false, "strongest_bragg_peak_of_the_cations": 0.232, "barriers_ev": {"electrons": 1.12, "holes": 2.448}, "r2scan_gap_at_one_k_point_ev": 2.579, "largest_force_left_ev_angstrom": 0.19, "structure_from_learned_potential": {"lattice_angstrom": [[9.228, 5.328, 0.0], [-9.228, 5.328, 0.0], [0.0, 0.0, 43.693]], "sites_fractional": [["Si", 0.0049, 0.5024, 0.6257], ["Si", 0.1678, 0.8387, 0.6287], ["Si", 0.0016, 0.0037, 0.6283], ["Si", 0.1627, 0.3309, 0.6257], ["Si", 0.3328, 0.6691, 0.6273], ["Si", 0.3316, 0.1711, 0.6261], ["Si", 0.5003, 0.5034, 0.6264], ["Si", 0.6655, 0.8352, 0.6275], ["Si", 0.4954, 0.9982, 0.6273], ["Si", 0.6631, 0.3323, 0.6278], ["Si", 0.8325, 0.6686, 0.6286], ["Si", 0.8281, 0.1667, 0.6286], ["C", 0.1683, 0.6724, 0.6128], ["C", 0.3318, 0.0026, 0.613], ["C", 0.1645, 0.166, 0.6119], ["C", 0.3315, 0.5016, 0.6128], ["C", 0.4987, 0.8339, 0.6129], ["C", 0.5003, 0.3354, 0.6125], ["C", 0.6686, 0.6698, 0.6131], ["C", 0.8342, 0.0028, 0.6137], ["C", 0.6628, 0.1663, 0.6134], ["C", 0.8326, 0.5008, 0.6143], ["C", 0.9993, 0.8349, 0.6145], ["C", 0.9955, 0.3317, 0.6123], ["Si", 0.1673, 0.6682, 0.5696], ["Si", 0.3329, 0.0002, 0.5697], ["Si", 0.1658, 0.1661, 0.5692], ["Si", 0.3331, 0.5006, 0.5696], ["Si", 0.4997, 0.8333, 0.5697], ["Si", 0.5002, 0.3334, 0.5695], ["Si", 0.6675, 0.6675, 0.5698], ["Si", 0.8339, 0.0009, 0.5701], ["Si", 0.666, 0.1666, 0.5699], ["Si", 0.8328, 0.5001, 0.57], ["Si", 0.9997, 0.8335, 0.5703], ["Si", 0.9987, 0.3324, 0.5694], ["C", 0.1667, 0.5, 0.5553], ["C", 0.3333, 0.8333, 0.5553], ["C", 0.1667, 1.0, 0.5553], ["C", 0.3333, 0.3333, 0.5553], ["C", 0.5, 0.6667, 0.5553], ["C", 0.5, 0.1667, 0.5553], ["C", 0.6667, 0.5, 0.5553], ["C", 0.8333, 0.8333, 0.5553], ["C", 0.6667, 1.0, 0.5553], ["C", 0.8333, 0.3333, 0.5553], ["C", 0.0, 0.6667, 0.5553], ["C", 0.0, 0.1667, 0.5553], ["Si", 0.1667, 0.5, 0.5119], ["Si", 0.3333, 0.8333, 0.5119], ["Si", 0.1667, 1.0, 0.5119], ["Si", 0.3333, 0.3333, 0.5119], ["Si", 0.5, 0.6667, 0.5119], ["Si", 0.5, 0.1667, 0.5119], ["Si", 0.6667, 0.5, 0.5119], ["Si", 0.8333, 0.8333, 0.5119], ["Si", 0.6667, 1.0, 0.5119], ["Si", 0.8333, 0.3333, 0.5119], ["Si", 0.0, 0.6667, 0.5119], ["Si", 0.0, 0.1667, 0.5119], ["C", 0.1667, 0.6667, 0.4975], ["C", 0.3333, 0.0, 0.4975], ["C", 0.1667, 0.1667, 0.4975], ["C", 0.3333, 0.5, 0.4975], ["C", 0.5, 0.8333, 0.4975], ["C", 0.5, 0.3333, 0.4975], ["C", 0.6667, 0.6667, 0.4975], ["C", 0.8333, 0.0, 0.4975], ["C", 0.6667, 0.1667, 0.4975], ["C", 0.8333, 0.5, 0.4975], ["C", 0.0, 0.8333, 0.4975], ["C", 0.0, 0.3333, 0.4975], ["Si", 0.1667, 0.6667, 0.4543], ["Si", 0.3333, 0.0, 0.4543], ["Si", 0.1667, 0.1667, 0.4543], ["Si", 0.3333, 0.5, 0.4543], ["Si", 0.5, 0.8333, 0.4543], ["Si", 0.5, 0.3333, 0.4543], ["Si", 0.6667, 0.6667, 0.4543], ["Si", 0.8333, 0.0, 0.4543], ["Si", 0.6667, 0.1667, 0.4543], ["Si", 0.8333, 0.5, 0.4543], ["Si", 0.0, 0.8333, 0.4543], ["Si", 0.0, 0.3333, 0.4543], ["C", 1.0, 0.5, 0.44], ["C", 0.1667, 0.8333, 0.44], ["C", 0.0, 0.0, 0.44], ["C", 0.1667, 0.3333, 0.44], ["C", 0.3333, 0.6667, 0.44], ["C", 0.3333, 0.1667, 0.44], ["C", 0.5, 0.5, 0.44], ["C", 0.6667, 0.8333, 0.44], ["C", 0.5, 1.0, 0.44], ["C", 0.6667, 0.3333, 0.44], ["C", 0.8333, 0.6667, 0.44], ["C", 0.8333, 0.1667, 0.44], ["Si", 1.0, 0.5, 0.3967], ["Si", 0.1667, 0.8333, 0.3967], ["Si", 0.0, 0.0, 0.3967], ["Si", 0.1667, 0.3333, 0.3967], ["Si", 0.3333, 0.6667, 0.3967], ["Si", 0.3333, 0.1667, 0.3967], ["Si", 0.5, 0.5, 0.3967], ["Si", 0.6667, 0.8333, 0.3967], ["Si", 0.5, 1.0, 0.3967], ["Si", 0.6667, 0.3333, 0.3967], ["Si", 0.8333, 0.6667, 0.3967], ["Si", 0.8333, 0.1667, 0.3967], ["C", 0.1667, 0.6667, 0.3823], ["C", 0.3333, 0.0, 0.3823], ["C", 0.1667, 0.1667, 0.3823], ["C", 0.3333, 0.5, 0.3823], ["C", 0.5, 0.8333, 0.3823], ["C", 0.5, 0.3333, 0.3823], ["C", 0.6667, 0.6667, 0.3823], ["C", 0.8333, 0.0, 0.3823], ["C", 0.6667, 0.1667, 0.3823], ["C", 0.8333, 0.5, 0.3823], ["C", 0.0, 0.8333, 0.3823], ["C", 0.0, 0.3333, 0.3823], ["H", 0.1667, 0.6667, 0.3578], ["H", 0.3333, 0.0, 0.3578], ["H", 0.1667, 0.1667, 0.3578], ["H", 0.3333, 0.5, 0.3578], ["H", 0.5, 0.8333, 0.3578], ["H", 0.5, 0.3333, 0.3578], ["H", 0.6667, 0.6667, 0.3578], ["H", 0.8333, 0.0, 0.3578], ["H", 0.6667, 0.1667, 0.3578], ["H", 0.8333, 0.5, 0.3578], ["H", 0.0, 0.8333, 0.3578], ["H", 0.0, 0.3333, 0.3578], ["Si", 0.0008, 0.5012, 0.001], ["Si", 0.1645, 0.8337, 0.9987], ["Si", 0.9957, 0.9977, 0.0002], ["Si", 0.1645, 0.3378, 0.9995], ["Si", 0.3259, 0.6605, 0.9994], ["Si", 0.3323, 0.1679, 0.999], ["Si", 0.4993, 0.4968, 0.9982], ["Si", 0.6622, 0.8301, 0.0011], ["Si", 0.4938, 0.9992, 0.0012], ["Si", 0.6645, 0.3309, 0.9989], ["Si", 0.8363, 0.6667, 0.9979], ["Si", 0.8325, 0.1667, 0.0007], ["C", 0.1653, 0.6686, 0.0147], ["C", 0.3279, 0.0001, 0.0143], ["C", 0.1638, 0.1685, 0.0126], ["C", 0.3331, 0.4986, 0.0139], ["C", 0.4942, 0.8291, 0.0139], ["C", 0.4987, 0.3318, 0.0142], ["C", 0.6673, 0.6647, 0.013], ["C", 0.8301, 0.9983, 0.0149], ["C", 0.6653, 0.1657, 0.0145], ["C", 0.8327, 0.4996, 0.0131], ["C", 0.9989, 0.833, 0.014], ["C", 0.9987, 0.3338, 0.0148], ["Si", 0.1667, 0.6676, 0.0576], ["Si", 0.3321, 0.0001, 0.0575], ["Si", 0.1665, 0.1675, 0.057], ["Si", 0.3335, 0.4996, 0.0573], ["Si", 0.4986, 0.8321, 0.0575], ["Si", 0.4997, 0.3329, 0.0572], ["Si", 0.667, 0.666, 0.057], ["Si", 0.8328, 0.9996, 0.0579], ["Si", 0.6665, 0.1668, 0.0576], ["Si", 0.8331, 0.5001, 0.0571], ["Si", 0.9997, 0.833, 0.0573], ["Si", 0.9999, 0.3335, 0.0579], ["C", 0.1667, 0.5, 0.0719], ["C", 0.3333, 0.8333, 0.0719], ["C", 0.1667, 1.0, 0.0719], ["C", 0.3333, 0.3333, 0.0719], ["C", 0.5, 0.6667, 0.0719], ["C", 0.5, 0.1667, 0.0719], ["C", 0.6667, 0.5, 0.0719], ["C", 0.8333, 0.8333, 0.0719], ["C", 0.6667, 1.0, 0.0719], ["C", 0.8333, 0.3333, 0.0719], ["C", 0.0, 0.6667, 0.0719], ["C", 0.0, 0.1667, 0.0719], ["Si", 0.1667, 0.5, 0.1153], ["Si", 0.3333, 0.8333, 0.1153], ["Si", 0.1667, 1.0, 0.1153], ["Si", 0.3333, 0.3333, 0.1153], ["Si", 0.5, 0.6667, 0.1153], ["Si", 0.5, 0.1667, 0.1153], ["Si", 0.6667, 0.5, 0.1153], ["Si", 0.8333, 0.8333, 0.1153], ["Si", 0.6667, 1.0, 0.1153], ["Si", 0.8333, 0.3333, 0.1153], ["Si", 0.0, 0.6667, 0.1153], ["Si", 0.0, 0.1667, 0.1153], ["C", 0.1667, 0.6667, 0.1297], ["C", 0.3333, 0.0, 0.1297], ["C", 0.1667, 0.1667, 0.1297], ["C", 0.3333, 0.5, 0.1297], ["C", 0.5, 0.8333, 0.1297], ["C", 0.5, 0.3333, 0.1297], ["C", 0.6667, 0.6667, 0.1297], ["C", 0.8333, 0.0, 0.1297], ["C", 0.6667, 0.1667, 0.1297], ["C", 0.8333, 0.5, 0.1297], ["C", 0.0, 0.8333, 0.1297], ["C", 0.0, 0.3333, 0.1297], ["Si", 0.1667, 0.6667, 0.1729], ["Si", 0.3333, 0.0, 0.1729], ["Si", 0.1667, 0.1667, 0.1729], ["Si", 0.3333, 0.5, 0.1729], ["Si", 0.5, 0.8333, 0.1729], ["Si", 0.5, 0.3333, 0.1729], ["Si", 0.6667, 0.6667, 0.1729], ["Si", 0.8333, 0.0, 0.1729], ["Si", 0.6667, 0.1667, 0.1729], ["Si", 0.8333, 0.5, 0.1729], ["Si", 0.0, 0.8333, 0.1729], ["Si", 0.0, 0.3333, 0.1729], ["C", 1.0, 0.5, 0.1872], ["C", 0.1667, 0.8333, 0.1872], ["C", 0.0, 0.0, 0.1872], ["C", 0.1667, 0.3333, 0.1872], ["C", 0.3333, 0.6667, 0.1872], ["C", 0.3333, 0.1667, 0.1872], ["C", 0.5, 0.5, 0.1872], ["C", 0.6667, 0.8333, 0.1872], ["C", 0.5, 1.0, 0.1872], ["C", 0.6667, 0.3333, 0.1872], ["C", 0.8333, 0.6667, 0.1872], ["C", 0.8333, 0.1667, 0.1872], ["Si", 1.0, 0.5, 0.2305], ["Si", 0.1667, 0.8333, 0.2305], ["Si", 0.0, 0.0, 0.2305], ["Si", 0.1667, 0.3333, 0.2305], ["Si", 0.3333, 0.6667, 0.2305], ["Si", 0.3333, 0.1667, 0.2305], ["Si", 0.5, 0.5, 0.2305], ["Si", 0.6667, 0.8333, 0.2305], ["Si", 0.5, 1.0, 0.2305], ["Si", 0.6667, 0.3333, 0.2305], ["Si", 0.8333, 0.6667, 0.2305], ["Si", 0.8333, 0.1667, 0.2305], ["C", 0.1667, 0.6667, 0.2449], ["C", 0.3333, 0.0, 0.2449], ["C", 0.1667, 0.1667, 0.2449], ["C", 0.3333, 0.5, 0.2449], ["C", 0.5, 0.8333, 0.2449], ["C", 0.5, 0.3333, 0.2449], ["C", 0.6667, 0.6667, 0.2449], ["C", 0.8333, 0.0, 0.2449], ["C", 0.6667, 0.1667, 0.2449], ["C", 0.8333, 0.5, 0.2449], ["C", 0.0, 0.8333, 0.2449], ["C", 0.0, 0.3333, 0.2449], ["H", 0.1667, 0.6667, 0.2694], ["H", 0.3333, 0.0, 0.2694], ["H", 0.1667, 0.1667, 0.2694], ["H", 0.3333, 0.5, 0.2694], ["H", 0.5, 0.8333, 0.2694], ["H", 0.5, 0.3333, 0.2694], ["H", 0.6667, 0.6667, 0.2694], ["H", 0.8333, 0.0, 0.2694], ["H", 0.6667, 0.1667, 0.2694], ["H", 0.8333, 0.5, 0.2694], ["H", 0.0, 0.8333, 0.2694], ["H", 0.0, 0.3333, 0.2694], ["O", 0.8065, 0.1546, 0.6663], ["O", 0.9494, 0.1839, 0.7817], ["O", 0.0247, 0.7366, 0.7871], ["O", 0.0244, 0.5057, 0.6629], ["O", 0.6234, 0.4551, 0.896], ["O", 0.751, 0.473, 0.7699], ["Sc", 0.8226, 0.9755, 0.6899], ["Sc", 0.5189, 0.3408, 0.936], ["O", 0.7329, 0.3224, 0.726], ["O", 0.4328, 0.1603, 0.7127], ["O", 0.8231, 0.7973, 0.7121], ["O", 0.9866, 0.9938, 0.9625], ["B", 0.7573, 0.5792, 0.8977], ["O", 0.3277, 0.4176, 0.7128], ["O", 0.2906, 0.6249, 0.9626], ["O", 0.9098, 0.634, 0.7158], ["O", 0.5561, 0.3376, 0.8241], ["Sc", 0.2359, 0.0056, 0.9278], ["O", 0.1028, 0.9768, 0.7807], ["Sc", 0.9172, 0.5258, 0.8021], ["Sc", 0.0605, 0.1063, 0.8636], ["O", 0.5534, 0.7088, 0.7505], ["O", 0.508, 0.5054, 0.663], ["B", 0.1597, 0.5027, 0.9513], ["Sc", 0.1317, 0.1776, 0.7872], ["Sc", 0.7042, 0.657, 0.7551], ["O", 0.1161, 0.0781, 0.908], ["Sc", 0.4709, 0.3593, 0.6928], ["O", 0.6681, 0.8417, 0.6644], ["O", 0.1575, 0.8321, 0.9607], ["B", 0.9876, 0.8433, 0.7848], ["O", 0.874, 0.5531, 0.894], ["O", 0.5612, 0.5498, 0.7982], ["O", 0.2657, 0.3791, 0.7653], ["O", 0.434, 0.1433, 0.9071], ["O", 0.326, 0.1826, 0.6635], ["O", 0.7553, 0.061, 0.7239], ["O", 0.8379, 0.3473, 0.8288], ["O", 0.8607, 0.0499, 0.8468], ["Sc", 0.594, 0.9183, 0.7587], ["Sc", 0.7256, 0.3827, 0.8618], ["B", 0.3903, 0.0457, 0.7344], ["O", 0.476, 0.9692, 0.7255], ["O", 0.174, 0.1768, 0.7311], ["Sc", 0.0323, 0.658, 0.9281], ["O", 0.0997, 0.6321, 0.835], ["B", 0.255, 0.3227, 0.736], ["O", 0.8452, 0.8078, 0.7857], ["O", 0.7801, 0.7149, 0.8997], ["O", 0.8552, 0.6777, 0.96], ["O", 0.0101, 0.4013, 0.7176], ["Sc", 0.1913, 0.0462, 0.696], ["Sc", 0.8151, 0.8258, 0.9365], ["O", 0.5003, 0.4859, 0.9613], ["Sc", 0.5075, 0.1421, 0.8065], ["Sc", 0.4753, 0.8441, 0.8259], ["O", 0.6025, 0.8118, 0.8568], ["B", 0.6972, 0.4144, 0.7421], ["O", 0.3128, 0.6151, 0.8232], ["O", 0.6609, 0.3296, 0.9618], ["O", 0.5234, 0.9749, 0.9045], ["O", 0.8388, 0.6584, 0.6671], ["O", 0.0513, 0.2826, 0.8949], ["Sc", 0.2426, 0.8712, 0.7786], ["O", 0.179, 0.8572, 0.6667], ["B", 0.1184, 0.4287, 0.8929], ["O", 0.0084, 0.0069, 0.6667], ["Sc", 0.6934, 0.0058, 0.8758], ["O", 0.6622, 0.3287, 0.6665], ["Sc", 0.6206, 0.1296, 0.6956], ["O", 0.8368, 0.1611, 0.9631], ["O", 0.3325, 0.1702, 0.9613], ["O", 0.2042, 0.6344, 0.726], ["Sc", 0.8629, 0.4652, 0.6899], ["O", 0.237, 0.9262, 0.7272], ["B", 0.6197, 0.4848, 0.8168], ["O", 0.7546, 0.5706, 0.8306], ["O", 0.3132, 0.9357, 0.8232], ["O", 0.3962, 0.8039, 0.7799], ["O", 0.1807, 0.2067, 0.8296], ["O", 0.6607, 0.8342, 0.963], ["Sc", 0.3098, 0.8203, 0.6957], ["O", 0.4826, 0.9865, 0.6649], ["Sc", 0.1973, 0.4815, 0.6891], ["Sc", 0.7744, 0.8262, 0.8316], ["O", 0.1526, 0.3229, 0.6624], ["O", 0.6759, 0.2111, 0.8896], ["O", 0.9906, 0.8926, 0.8471], ["O", 0.1677, 0.4909, 0.8652], ["O", 0.026, 0.4883, 0.7672], ["Sc", 0.796, 0.1417, 0.8141], ["O", 0.1427, 0.519, 0.9183], ["O", 0.6162, 0.4646, 0.7275], ["O", 0.6757, 0.1465, 0.778], ["O", 0.6644, 0.901, 0.8013], ["O", 0.1481, 0.3588, 0.9608], ["Sc", 0.8599, 0.2462, 0.7501], ["O", 0.808, 0.0005, 0.9138], ["O", 0.5952, 0.0613, 0.8374], ["O", 0.0268, 0.5081, 0.9632], ["O", 0.3236, 0.6714, 0.6654], ["B", 0.5396, 0.1114, 0.9001], ["Sc", 0.1309, 0.8273, 0.8529], ["Sc", 0.3976, 0.5885, 0.7818], ["O", 0.3981, 0.0797, 0.7665], ["B", 0.0826, 0.5189, 0.7386], ["O", 0.4882, 0.9976, 0.9645], ["Sc", 0.0066, 0.1613, 0.9333], ["B", 0.1924, 0.5783, 0.8409], ["O", 0.1526, 0.8223, 0.8988], ["Sc", 0.6492, 0.0023, 0.9431], ["B", 0.8599, 0.7057, 0.6983]]}, "structure_after_r2scan": {"lattice_angstrom": [[9.228, 5.328, 0.0], [-9.228, 5.328, 0.0], [0.0, 0.0, 43.693]], "sites_fractional": [["Si", 0.0074, 0.5008, 0.6268], ["Si", 0.17, 0.8384, 0.6284], ["Si", 0.0049, 0.0037, 0.6279], ["Si", 0.1653, 0.3311, 0.6264], ["Si", 0.335, 0.6677, 0.6269], ["Si", 0.3343, 0.1709, 0.6266], ["Si", 0.5024, 0.5022, 0.6269], ["Si", 0.6666, 0.8341, 0.6274], ["Si", 0.4982, 0.9987, 0.6268], ["Si", 0.6642, 0.3318, 0.6275], ["Si", 0.8348, 0.6699, 0.6283], ["Si", 0.8306, 0.1664, 0.6284], ["C", 0.169, 0.6707, 0.6132], ["C", 0.334, 0.0027, 0.6129], ["C", 0.1675, 0.1668, 0.6122], ["C", 0.3339, 0.5006, 0.6129], ["C", 0.5006, 0.8338, 0.6127], ["C", 0.5016, 0.3349, 0.6125], ["C", 0.6697, 0.669, 0.6131], ["C", 0.8359, 0.0021, 0.6138], ["C", 0.6654, 0.1668, 0.6133], ["C", 0.8352, 0.5011, 0.615], ["C", 0.0013, 0.8346, 0.6141], ["C", 0.9981, 0.3317, 0.6127], ["Si", 0.1671, 0.6676, 0.5698], ["Si", 0.3333, 0.0004, 0.5697], ["Si", 0.1665, 0.1664, 0.5694], ["Si", 0.3334, 0.5002, 0.5697], ["Si", 0.5, 0.8331, 0.5696], ["Si", 0.5001, 0.3331, 0.5695], ["Si", 0.6675, 0.6672, 0.5698], ["Si", 0.8342, 0.0007, 0.5701], ["Si", 0.6663, 0.1666, 0.5698], ["Si", 0.8335, 0.5001, 0.5702], ["Si", 0.0001, 0.8335, 0.5701], ["Si", 0.9992, 0.3325, 0.5696], ["C", 0.1667, 0.5, 0.5553], ["C", 0.3333, 0.8333, 0.5553], ["C", 0.1667, 1.0, 0.5553], ["C", 0.3333, 0.3333, 0.5553], ["C", 0.5, 0.6667, 0.5553], ["C", 0.5, 0.1667, 0.5553], ["C", 0.6667, 0.5, 0.5553], ["C", 0.8333, 0.8333, 0.5553], ["C", 0.6667, 1.0, 0.5553], ["C", 0.8333, 0.3333, 0.5553], ["C", 0.0, 0.6667, 0.5553], ["C", 0.0, 0.1667, 0.5553], ["Si", 0.1667, 0.5, 0.5119], ["Si", 0.3333, 0.8333, 0.5119], ["Si", 0.1667, 1.0, 0.5119], ["Si", 0.3333, 0.3333, 0.5119], ["Si", 0.5, 0.6667, 0.5119], ["Si", 0.5, 0.1667, 0.5119], ["Si", 0.6667, 0.5, 0.5119], ["Si", 0.8333, 0.8333, 0.5119], ["Si", 0.6667, 1.0, 0.5119], ["Si", 0.8333, 0.3333, 0.5119], ["Si", 0.0, 0.6667, 0.5119], ["Si", 0.0, 0.1667, 0.5119], ["C", 0.1667, 0.6667, 0.4975], ["C", 0.3333, 0.0, 0.4975], ["C", 0.1667, 0.1667, 0.4975], ["C", 0.3333, 0.5, 0.4975], ["C", 0.5, 0.8333, 0.4975], ["C", 0.5, 0.3333, 0.4975], ["C", 0.6667, 0.6667, 0.4975], ["C", 0.8333, 0.0, 0.4975], ["C", 0.6667, 0.1667, 0.4975], ["C", 0.8333, 0.5, 0.4975], ["C", 0.0, 0.8333, 0.4975], ["C", 0.0, 0.3333, 0.4975], ["Si", 0.1667, 0.6667, 0.4543], ["Si", 0.3333, 0.0, 0.4543], ["Si", 0.1667, 0.1667, 0.4543], ["Si", 0.3333, 0.5, 0.4543], ["Si", 0.5, 0.8333, 0.4543], ["Si", 0.5, 0.3333, 0.4543], ["Si", 0.6667, 0.6667, 0.4543], ["Si", 0.8333, 0.0, 0.4543], ["Si", 0.6667, 0.1667, 0.4543], ["Si", 0.8333, 0.5, 0.4543], ["Si", 0.0, 0.8333, 0.4543], ["Si", 0.0, 0.3333, 0.4543], ["C", 1.0, 0.5, 0.44], ["C", 0.1667, 0.8333, 0.44], ["C", 0.0, 0.0, 0.44], ["C", 0.1667, 0.3333, 0.44], ["C", 0.3333, 0.6667, 0.44], ["C", 0.3333, 0.1667, 0.44], ["C", 0.5, 0.5, 0.44], ["C", 0.6667, 0.8333, 0.44], ["C", 0.5, 1.0, 0.44], ["C", 0.6667, 0.3333, 0.44], ["C", 0.8333, 0.6667, 0.44], ["C", 0.8333, 0.1667, 0.44], ["Si", 1.0, 0.5, 0.3967], ["Si", 0.1667, 0.8333, 0.3967], ["Si", 0.0, 0.0, 0.3967], ["Si", 0.1667, 0.3333, 0.3967], ["Si", 0.3333, 0.6667, 0.3967], ["Si", 0.3333, 0.1667, 0.3967], ["Si", 0.5, 0.5, 0.3967], ["Si", 0.6667, 0.8333, 0.3967], ["Si", 0.5, 1.0, 0.3967], ["Si", 0.6667, 0.3333, 0.3967], ["Si", 0.8333, 0.6667, 0.3967], ["Si", 0.8333, 0.1667, 0.3967], ["C", 0.1667, 0.6667, 0.3823], ["C", 0.3333, 0.0, 0.3823], ["C", 0.1667, 0.1667, 0.3823], ["C", 0.3333, 0.5, 0.3823], ["C", 0.5, 0.8333, 0.3823], ["C", 0.5, 0.3333, 0.3823], ["C", 0.6667, 0.6667, 0.3823], ["C", 0.8333, 0.0, 0.3823], ["C", 0.6667, 0.1667, 0.3823], ["C", 0.8333, 0.5, 0.3823], ["C", 0.0, 0.8333, 0.3823], ["C", 0.0, 0.3333, 0.3823], ["H", 0.1667, 0.6667, 0.3578], ["H", 0.3333, 0.0, 0.3578], ["H", 0.1667, 0.1667, 0.3578], ["H", 0.3333, 0.5, 0.3578], ["H", 0.5, 0.8333, 0.3578], ["H", 0.5, 0.3333, 0.3578], ["H", 0.6667, 0.6667, 0.3578], ["H", 0.8333, 0.0, 0.3578], ["H", 0.6667, 0.1667, 0.3578], ["H", 0.8333, 0.5, 0.3578], ["H", 0.0, 0.8333, 0.3578], ["H", 0.0, 0.3333, 0.3578], ["Si", 0.0014, 0.5003, 0.0009], ["Si", 0.1649, 0.8325, 0.9987], ["Si", 0.9962, 0.9964, 0.0004], ["Si", 0.1653, 0.3367, 0.9999], ["Si", 0.3269, 0.6598, 0.9997], ["Si", 0.3337, 0.1672, 0.9989], ["Si", 0.4999, 0.4961, 0.9983], ["Si", 0.663, 0.8291, 0.0013], ["Si", 0.4949, 0.9984, 0.0009], ["Si", 0.6653, 0.3304, 0.9991], ["Si", 0.8359, 0.6657, 0.9984], ["Si", 0.8333, 0.1658, 0.0008], ["C", 0.1658, 0.6678, 0.0147], ["C", 0.3291, 0.9992, 0.0141], ["C", 0.1647, 0.1674, 0.0125], ["C", 0.3339, 0.4979, 0.0141], ["C", 0.4951, 0.8288, 0.0138], ["C", 0.4994, 0.3313, 0.0142], ["C", 0.667, 0.6638, 0.0133], ["C", 0.8309, 0.9975, 0.015], ["C", 0.6659, 0.1649, 0.0144], ["C", 0.8333, 0.4986, 0.0131], ["C", 0.9996, 0.8322, 0.0141], ["C", 0.9991, 0.3331, 0.0149], ["Si", 0.1667, 0.6675, 0.0576], ["Si", 0.3322, 0.9998, 0.0573], ["Si", 0.1666, 0.1673, 0.057], ["Si", 0.3337, 0.4994, 0.0573], ["Si", 0.4986, 0.8319, 0.0574], ["Si", 0.4997, 0.3327, 0.0572], ["Si", 0.6669, 0.6658, 0.0571], ["Si", 0.8328, 0.9994, 0.0578], ["Si", 0.6665, 0.1666, 0.0575], ["Si", 0.8333, 0.4999, 0.0571], ["Si", 0.9999, 0.8329, 0.0573], ["Si", 0.9997, 0.3332, 0.0579], ["C", 0.1667, 0.5, 0.0719], ["C", 0.3333, 0.8333, 0.0719], ["C", 0.1667, 1.0, 0.0719], ["C", 0.3333, 0.3333, 0.0719], ["C", 0.5, 0.6667, 0.0719], ["C", 0.5, 0.1667, 0.0719], ["C", 0.6667, 0.5, 0.0719], ["C", 0.8333, 0.8333, 0.0719], ["C", 0.6667, 1.0, 0.0719], ["C", 0.8333, 0.3333, 0.0719], ["C", 0.0, 0.6667, 0.0719], ["C", 0.0, 0.1667, 0.0719], ["Si", 0.1667, 0.5, 0.1153], ["Si", 0.3333, 0.8333, 0.1153], ["Si", 0.1667, 1.0, 0.1153], ["Si", 0.3333, 0.3333, 0.1153], ["Si", 0.5, 0.6667, 0.1153], ["Si", 0.5, 0.1667, 0.1153], ["Si", 0.6667, 0.5, 0.1153], ["Si", 0.8333, 0.8333, 0.1153], ["Si", 0.6667, 1.0, 0.1153], ["Si", 0.8333, 0.3333, 0.1153], ["Si", 0.0, 0.6667, 0.1153], ["Si", 0.0, 0.1667, 0.1153], ["C", 0.1667, 0.6667, 0.1297], ["C", 0.3333, 0.0, 0.1297], ["C", 0.1667, 0.1667, 0.1297], ["C", 0.3333, 0.5, 0.1297], ["C", 0.5, 0.8333, 0.1297], ["C", 0.5, 0.3333, 0.1297], ["C", 0.6667, 0.6667, 0.1297], ["C", 0.8333, 0.0, 0.1297], ["C", 0.6667, 0.1667, 0.1297], ["C", 0.8333, 0.5, 0.1297], ["C", 0.0, 0.8333, 0.1297], ["C", 0.0, 0.3333, 0.1297], ["Si", 0.1667, 0.6667, 0.1729], ["Si", 0.3333, 0.0, 0.1729], ["Si", 0.1667, 0.1667, 0.1729], ["Si", 0.3333, 0.5, 0.1729], ["Si", 0.5, 0.8333, 0.1729], ["Si", 0.5, 0.3333, 0.1729], ["Si", 0.6667, 0.6667, 0.1729], ["Si", 0.8333, 0.0, 0.1729], ["Si", 0.6667, 0.1667, 0.1729], ["Si", 0.8333, 0.5, 0.1729], ["Si", 0.0, 0.8333, 0.1729], ["Si", 0.0, 0.3333, 0.1729], ["C", 1.0, 0.5, 0.1872], ["C", 0.1667, 0.8333, 0.1872], ["C", 0.0, 0.0, 0.1872], ["C", 0.1667, 0.3333, 0.1872], ["C", 0.3333, 0.6667, 0.1872], ["C", 0.3333, 0.1667, 0.1872], ["C", 0.5, 0.5, 0.1872], ["C", 0.6667, 0.8333, 0.1872], ["C", 0.5, 1.0, 0.1872], ["C", 0.6667, 0.3333, 0.1872], ["C", 0.8333, 0.6667, 0.1872], ["C", 0.8333, 0.1667, 0.1872], ["Si", 1.0, 0.5, 0.2305], ["Si", 0.1667, 0.8333, 0.2305], ["Si", 0.0, 0.0, 0.2305], ["Si", 0.1667, 0.3333, 0.2305], ["Si", 0.3333, 0.6667, 0.2305], ["Si", 0.3333, 0.1667, 0.2305], ["Si", 0.5, 0.5, 0.2305], ["Si", 0.6667, 0.8333, 0.2305], ["Si", 0.5, 1.0, 0.2305], ["Si", 0.6667, 0.3333, 0.2305], ["Si", 0.8333, 0.6667, 0.2305], ["Si", 0.8333, 0.1667, 0.2305], ["C", 0.1667, 0.6667, 0.2449], ["C", 0.3333, 0.0, 0.2449], ["C", 0.1667, 0.1667, 0.2449], ["C", 0.3333, 0.5, 0.2449], ["C", 0.5, 0.8333, 0.2449], ["C", 0.5, 0.3333, 0.2449], ["C", 0.6667, 0.6667, 0.2449], ["C", 0.8333, 0.0, 0.2449], ["C", 0.6667, 0.1667, 0.2449], ["C", 0.8333, 0.5, 0.2449], ["C", 0.0, 0.8333, 0.2449], ["C", 0.0, 0.3333, 0.2449], ["H", 0.1667, 0.6667, 0.2694], ["H", 0.3333, 0.0, 0.2694], ["H", 0.1667, 0.1667, 0.2694], ["H", 0.3333, 0.5, 0.2694], ["H", 0.5, 0.8333, 0.2694], ["H", 0.5, 0.3333, 0.2694], ["H", 0.6667, 0.6667, 0.2694], ["H", 0.8333, 0.0, 0.2694], ["H", 0.6667, 0.1667, 0.2694], ["H", 0.8333, 0.5, 0.2694], ["H", 0.0, 0.8333, 0.2694], ["H", 0.0, 0.3333, 0.2694], ["O", 0.8106, 0.1542, 0.6661], ["O", 0.9728, 0.1946, 0.7817], ["O", 0.0503, 0.7554, 0.8042], ["O", 0.022, 0.499, 0.6647], ["O", 0.6388, 0.4547, 0.8958], ["O", 0.793, 0.4745, 0.7693], ["Sc", 0.8294, 0.9768, 0.6882], ["Sc", 0.5235, 0.3426, 0.9361], ["O", 0.7652, 0.3298, 0.7241], ["O", 0.4546, 0.1649, 0.7146], ["O", 0.8393, 0.8104, 0.7122], ["O", 0.9865, 0.9909, 0.9626], ["B", 0.7716, 0.5798, 0.8973], ["O", 0.3434, 0.4174, 0.7134], ["O", 0.2925, 0.6241, 0.9629], ["O", 0.9289, 0.6507, 0.7155], ["O", 0.5756, 0.331, 0.8236], ["Sc", 0.2482, 0.0049, 0.9279], ["O", 0.1187, 0.9701, 0.7799], ["Sc", 0.9495, 0.5331, 0.805], ["Sc", 0.0822, 0.1134, 0.8642], ["O", 0.5796, 0.7081, 0.752], ["O", 0.5128, 0.5012, 0.6635], ["B", 0.1628, 0.5006, 0.9518], ["Sc", 0.1494, 0.1736, 0.7862], ["Sc", 0.7317, 0.6599, 0.756], ["O", 0.13, 0.0823, 0.9089], ["Sc", 0.4854, 0.3582, 0.6935], ["O", 0.6697, 0.8391, 0.6644], ["O", 0.1597, 0.8307, 0.9605], ["B", 0.0082, 0.8483, 0.7915], ["O", 0.8889, 0.5542, 0.8935], ["O", 0.588, 0.5425, 0.797], ["O", 0.2878, 0.3781, 0.7662], ["O", 0.4459, 0.1447, 0.9067], ["O", 0.3336, 0.1816, 0.6643], ["O", 0.7695, 0.0583, 0.7237], ["O", 0.864, 0.3502, 0.8295], ["O", 0.8807, 0.0574, 0.8476], ["Sc", 0.6105, 0.915, 0.7587], ["Sc", 0.7436, 0.3821, 0.8624], ["B", 0.4026, 0.0398, 0.7344], ["O", 0.4916, 0.9675, 0.7249], ["O", 0.1858, 0.1769, 0.7314], ["Sc", 0.0495, 0.6595, 0.9273], ["O", 0.1307, 0.6207, 0.8387], ["B", 0.2702, 0.3227, 0.7366], ["O", 0.8647, 0.8039, 0.7883], ["O", 0.7944, 0.7155, 0.8992], ["O", 0.8515, 0.6759, 0.9607], ["O", 0.0578, 0.417, 0.7288], ["Sc", 0.1961, 0.0424, 0.6958], ["Sc", 0.8176, 0.821, 0.9371], ["O", 0.5022, 0.4851, 0.9613], ["Sc", 0.5213, 0.1344, 0.8057], ["Sc", 0.4971, 0.8451, 0.8262], ["O", 0.6237, 0.8189, 0.8576], ["B", 0.7301, 0.4181, 0.742], ["O", 0.3446, 0.6118, 0.8242], ["O", 0.6623, 0.3284, 0.9619], ["O", 0.5326, 0.9738, 0.9037], ["O", 0.8432, 0.664, 0.6674], ["O", 0.0592, 0.2814, 0.895], ["Sc", 0.2509, 0.8458, 0.7796], ["O", 0.1825, 0.8569, 0.6662], ["B", 0.1382, 0.4275, 0.8938], ["O", 0.0147, 0.007, 0.6662], ["Sc", 0.7113, 0.0158, 0.8764], ["O", 0.6626, 0.329, 0.6663], ["Sc", 0.6307, 0.1318, 0.6956], ["O", 0.8384, 0.1585, 0.9631], ["O", 0.3373, 0.1699, 0.9611], ["O", 0.2423, 0.6533, 0.7228], ["Sc", 0.8592, 0.4806, 0.6877], ["O", 0.252, 0.9283, 0.7253], ["B", 0.6431, 0.4777, 0.8163], ["O", 0.7761, 0.5605, 0.8307], ["O", 0.3339, 0.926, 0.8233], ["O", 0.4199, 0.8004, 0.7805], ["O", 0.1976, 0.2035, 0.8284], ["O", 0.6632, 0.8324, 0.9631], ["Sc", 0.326, 0.8269, 0.6936], ["O", 0.4906, 0.9911, 0.6645], ["Sc", 0.2107, 0.4834, 0.6908], ["Sc", 0.7967, 0.8372, 0.834], ["O", 0.1564, 0.3249, 0.6631], ["O", 0.6886, 0.2099, 0.8901], ["O", 0.0098, 0.9019, 0.8489], ["O", 0.2165, 0.4908, 0.8681], ["O", 0.1102, 0.5915, 0.77], ["Sc", 0.8172, 0.1459, 0.8138], ["O", 0.1491, 0.5162, 0.9184], ["O", 0.6453, 0.4659, 0.728], ["O", 0.6944, 0.1469, 0.7772], ["O", 0.6884, 0.9065, 0.8015], ["O", 0.1505, 0.3568, 0.9611], ["Sc", 0.8758, 0.2375, 0.7484], ["O", 0.8156, 0.0003, 0.9142], ["O", 0.6161, 0.0649, 0.8368], ["O", 0.0293, 0.5065, 0.963], ["O", 0.3282, 0.6681, 0.6647], ["B", 0.5499, 0.111, 0.8999], ["Sc", 0.1435, 0.8204, 0.8514], ["Sc", 0.4241, 0.5838, 0.783], ["O", 0.406, 0.0603, 0.7669], ["B", 0.1335, 0.5557, 0.7417], ["O", 0.4913, 0.9964, 0.964], ["Sc", 0.0124, 0.1593, 0.9341], ["B", 0.2279, 0.5725, 0.8435], ["O", 0.1665, 0.8229, 0.8981], ["Sc", 0.6527, 0.9995, 0.9432], ["B", 0.8753, 0.7199, 0.6983]]}, "definitions": "The barrier for holes is the channel's valence edge less the insulator's, and that for electrons is the insulator's conduction edge less the channel's. By our own rule, the glass's valence edge passes over one filled level for every 20 anions, which in oxides usually puts it 0.2 to 0.7 eV under the highest, and with nitrogen can put it further. Its conduction edge passes over up to as many empty levels that are spread over fewer than ten atoms.", "run_times": ["r²SCAN and HSE06 on the channel's crystal (8 atoms): 8 s on 16 vCPUs (Intel Xeon).", "melt, quench and vibrations of the glass with PET-MAD, 6 runs (115 atoms): 2,569 to 2,787 s each on 4 vCPUs (AMD EPYC).", "r²SCAN relaxation of the glass in the DFT code, 6 runs (115 atoms): 345 to 690 s each on 16 vCPUs (Intel Xeon).", "levels of the glass in the DFT code, once with HSE06 and twice with dielectric-dependent PBE0, 6 runs (115 atoms): 360 to 663 s each on 16 vCPUs (Intel Xeon).", "melt and quench of the insulator on the channel with PET-MAD, 10 runs (280 atoms): 1,149 to 1,436 s each on 16 vCPUs (AMD EPYC).", "r²SCAN relaxation of the stack in the DFT code, 10 runs (376 atoms): 237 to 563 s each on 16 vCPUs (Intel Xeon)."]}